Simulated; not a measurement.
{"formula": "CaMg4Pd2", "space_group": "P4_2/mnm", "property": "plasma frequency and Fermi velocity", "method": {"name": "r²SCAN", "program": "The DFT code and BoltzTraP2 26.3.1", "known_error": "In our tests on 28 metals, its plasma frequencies missed the measured ones by 13% in the median and were mostly too high, most of all in the magnets Fe and FeSn, at 1.7 and 2.6 times the measured."}, "notes": ["BoltzTraP2 interpolated the bands from 3198 irreducible k-points. The sums over the Fermi surface are at 300 K, without spin–orbit coupling. The plasma frequency is Drude's, unscreened. All electrons are taken to have one mean free path λ, which isn't calculated. Correlations that make electrons heavier are left out."], "structure": {"cell": {"a": 8.166, "c": 4.414}, "sites": [["Ca", "2a", 0, 0, 0], ["Mg", "8i", 0.1659, 0.5854, 0], ["Pd", "4f", 0.2674, 0.2674, 0]], "relaxed_in": "r²SCAN", "starting_structure": "a calculated one from the Alexandria database"}, "values": {"plasma_frequency_eV": 5.53, "rms_fermi_velocity_1e5_m_per_s": 7.66, "resistivity_times_mean_free_path_1e-16_ohm_m2": 13.2, "lowest_plasma_frequency_eV": 5.25, "highest_plasma_frequency_eV": 6.06, "resistivity_times_mean_free_path_along_best_axis_1e-16_ohm_m2": 11.2, "resistivity_times_mean_free_path_along_worst_axis_1e-16_ohm_m2": 14.4}, "ground_state": {"method": "r²SCAN", "program": "dft", "energy_above_hull_meV_per_atom": 29, "magnetic_order": "none"}, "notes_on_the_results": {"notes": ["The plasma frequency is 5.25 eV in the ab plane and 6.06 along c, with a root mean square of 5.53. On their own k-mesh, these sums have 0.42 states per eV and atom at the Fermi level.", "The resistivity times λ is 14.4 × 10⁻¹⁶ Ω m² in the ab plane and 11.2 along c, with a harmonic mean of 13.2."]}, "run_times": {"this_property": ["r²SCAN single point with band energies, 14 runs (14 atoms, 160 k-points): from 11 s (bands at 40 k-points) to 47 s (bands at 1,066 k-points) on 16 vCPUs (AMD EPYC), summing to 5.6 min.", "BoltzTraP2, band interpolation and Boltzmann transport, 5 runs (14 atoms, 8 bands): from 6 s (40 irreducible k-points) to 18 s (1,210 irreducible k-points) on 4 vCPUs (AMD EPYC), summing to 57 s.", "BoltzTraP2, band interpolation and Boltzmann transport (14 atoms, 8 bands, 3,198 irreducible k-points): 76 s on 32 vCPUs (AMD EPYC).", "Together these used 2.2 vCPU-hours."]}}